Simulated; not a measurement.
{"material": "amorphous La₅₄Si₄₆ oxynitride with 23% N", "family": "amorphous high-κ oxides", "design": {"base": "La", "second": "Si", "second_percent": 46, "third": null, "third_percent": 0, "fourth": null, "fourth_percent": 0, "nitrogen": 23}, "nominal_atomic_percent": {"La": 21.16, "N": 13.99, "O": 46.82, "Si": 18.03}, "method": "One cell of this glass, which learned potentials quenched from the melt and DFT then relaxed. One cell's values scatter about the glass's. Springs kept the hot anions from pairing. So fast a quench leaves more disorder than a real glass has, and the composition may really crystallise or unmix. VASP then calculated the cells in r²SCAN+rVV10 at one k-point, without spin. A cell counts as relaxed if no force is over 0.15 eV/Å. A learned potential proposes how the ions follow a strain or a field, and directions in which it slides are pinned. That can leave one cell's modulus a fifth too high. The moduli are Voigt's averages, an upper bound. Neighbours are counted within 1.32 times the cation's usual distance to its three nearest anions, and their means are over the cations. The mean bond length averages each kind of bond's median. The formation energy is from the elements' crystals and molecules, whose runs had their own cutoff and k-meshes, with no correction. The electrons' responses are plain r²SCAN's. The spectrum is of independent electrons on a finer mesh, with the empty bands raised by HSE06's shift. Tauc's line is fitted where α is 30,000 to 200,000 per cm, and no gap is given where it ends well below the cells' lowest transitions. The index is at 633 nm, from ε∞ in a finite field, with that spectrum's dispersion.", "check_against_measurements": {"summary": "Against measurements on dense films and bulk glasses of oxides and oxynitrides, this method's mean error, and its root-mean-square error in a change, were: density 1% low and 5% (45 cases); Young's modulus 18% low and 21% (29 cases); index 1% high and 3% (34 cases); dielectric constant κ 3% low and 37% (76 cases); Tauc gap 13% low and 23% (31 cases, and 1 with no value). Over amorphous materials of all sorts, they were 1% high and 2% for 50 bond lengths, and 1% high and 13% for 53 coordination numbers. No formation energy or thermal conductivity was compared.", "properties": {"density": {"bar": "met", "least_change_taken_as_resolved": "12%"}, "Young's modulus": {"bar": "missed, with an error in a change of 21% (23% among films), against a bar of 11% and 64% for predicting no change", "least_change_taken_as_resolved": "26%"}, "refractive index": {"bar": "missed, with an error in a change of 4.1% among films, against a bar of 3.5% and 19% for predicting no change", "least_change_taken_as_resolved": "7%"}, "dielectric constant κ": {"bar": "missed, with an error in a change of 37% (45% among films), against a bar of 15% and 90% for predicting no change", "least_change_taken_as_resolved": "57%"}, "Tauc gap": {"bar": "missed, with an error in a change of 23%, against a bar of 9% and 39% for predicting no change", "least_change_taken_as_resolved": "26%"}, "mean bond length": {"bar": "missed, with an error in a change of 2.7% among films, against a bar of 2% and 22% for predicting no change", "least_change_taken_as_resolved": "4%"}, "mean coordination number": {"bar": "missed, with an error in a change of 13% (15% among films), against a bar of 10% and 69% for predicting no change", "least_change_taken_as_resolved": "17%"}}}, "atoms_in_the_cell": {"La": 22, "N": 14, "O": 48, "Si": 18}, "density_g_per_cm3": 4.938, "youngs_modulus_gpa": 87.987, "mean_coordination": 5.475, "mean_bond_length_angstrom": 2.254, "formation_energy_ev_per_atom": -3.006, "static_dielectric_constant": 15.521, "refractive_index": 1.956, "tauc_gap_ev": 4.361, "bulk_modulus_gpa": 69.681, "shear_modulus_gpa": 34.116, "electronic_dielectric_constant": 3.713, "hse06_gap_between_levels_at_gamma_ev": 4.011, "failures": [], "structure_from_the_learned_potential": {"cubic_cell_side_angstrom": 11.498, "positions_angstrom": {"La": [[7.797, 7.26, 3.583], [3.39, 6.6, 0.211], [2.595, 11.478, 6.906], [8.063, 11.39, 3.202], [6.24, 8.083, 8.172], [6.412, 0.798, 7.63], [5.878, 3.522, 0.022], [0.773, 9.196, 9.809], [0.064, 0.45, 1.542], [0.788, 5.154, 9.741], [3.715, 3.126, 8.847], [7.103, 3.41, 4.406], [0.407, 8.112, 2.143], [4.491, 9.19, 4.173], [4.42, 5.745, 5.963], [9.391, 3.473, 1.138], [9.741, 11.086, 7.878], [6.373, 8.955, 0.459], [10.512, 2.486, 5.263], [2.701, 2.156, 3.874], [8.929, 3.022, 8.951], [10.044, 6.433, 6.887]], "N": [[3.772, 6.685, 3.693], [7.831, 7.525, 10.179], [8.238, 10.714, 0.459], [11.133, 3.992, 2.988], [5.794, 7.63, 2.21], [2.301, 4.642, 4.764], [6.262, 3.183, 9.104], [10.069, 6.345, 9.546], [2.612, 0.643, 1.675], [9.416, 10.563, 5.263], [10.321, 8.601, 11.432], [3.833, 0.232, 4.815], [7.97, 5.284, 8.227], [1.631, 5.873, 2.141]], "O": [[5.302, 7.828, 6.149], [1.258, 1.705, 11.154], [5.282, 5.705, 8.315], [11.234, 2.847, 9.354], [9.381, 4.754, 5.033], [2.512, 4.576, 7.428], [1.307, 7.184, 4.433], [1.944, 1.59, 8.653], [7.457, 1.887, 0.398], [8.844, 2.109, 3.372], [9.895, 1.356, 0.13], [1.319, 10.142, 0.5], [9.022, 1.878, 7.004], [4.578, 8.263, 10.178], [9.949, 8.958, 8.836], [5.75, 11.237, 2.924], [3.892, 2.309, 11.285], [7.526, 10.074, 7.124], [11.426, 0.526, 3.959], [11.438, 0.096, 9.485], [1.45, 2.461, 5.914], [2.852, 10.063, 9.021], [0.172, 11.274, 6.433], [10.325, 10.101, 2.128], [8.139, 4.705, 10.9], [0.395, 7.955, 6.833], [0.03, 4.53, 6.621], [8.538, 7.944, 5.954], [1.428, 7.231, 10.738], [6.158, 4.055, 6.503], [0.002, 4.466, 0.395], [7.104, 9.487, 4.477], [8.273, 0.744, 9.594], [5.521, 10.389, 9.162], [5.054, 2.329, 3.516], [6.078, 5.493, 3.95], [6.6, 1.0, 5.079], [4.905, 5.129, 1.537], [0.329, 9.418, 4.504], [2.98, 9.344, 2.226], [8.316, 8.551, 1.776], [2.61, 9.131, 5.818], [2.956, 4.826, 10.469], [8.55, 4.959, 2.67], [3.993, 10.411, 11.449], [4.365, 1.312, 7.559], [10.29, 6.721, 3.383], [1.943, 3.158, 1.649]], "Si": [[6.42, 4.543, 8.07], [1.213, 8.409, 5.528], [8.386, 5.912, 9.786], [9.336, 9.506, 0.949], [8.149, 9.513, 5.718], [2.819, 10.525, 1.135], [8.416, 0.712, 11.232], [1.55, 4.099, 6.197], [2.574, 1.971, 0.618], [0.819, 4.438, 1.802], [5.108, 6.191, 2.784], [4.182, 9.845, 9.888], [0.669, 1.538, 9.608], [5.261, 0.775, 4.108], [9.972, 5.139, 3.54], [9.53, 7.941, 10.064], [11.067, 10.791, 4.992], [2.253, 5.989, 3.74]]}}, "structure_relaxed_by_dft": {"cubic_cell_side_angstrom": 11.502, "positions_angstrom": {"La": [[7.76, 7.236, 3.594], [3.43, 6.708, 0.287], [2.639, 11.48, 6.898], [8.212, 11.351, 3.276], [6.237, 8.153, 8.267], [6.393, 0.846, 7.541], [5.919, 3.597, 0.022], [0.711, 9.193, 9.861], [0.08, 0.429, 1.537], [0.804, 5.172, 9.835], [3.743, 3.134, 8.857], [7.118, 3.381, 4.422], [0.221, 7.948, 1.941], [4.489, 9.143, 4.281], [4.444, 5.75, 6.013], [9.383, 3.411, 1.154], [9.758, 11.086, 7.861], [6.006, 9.395, 0.928], [10.561, 2.475, 5.275], [2.813, 2.16, 3.877], [8.985, 2.939, 9.012], [10.079, 6.376, 6.858]], "N": [[3.727, 6.727, 3.728], [7.828, 7.427, 10.045], [8.121, 10.719, 0.41], [11.103, 3.978, 3.016], [5.792, 7.564, 2.259], [2.358, 4.584, 4.747], [6.256, 3.169, 9.111], [10.148, 6.373, 9.499], [2.637, 0.694, 1.694], [9.441, 10.472, 5.303], [10.174, 8.527, 0.002], [3.933, 0.136, 4.757], [8.097, 5.129, 8.189], [1.597, 5.878, 2.186]], "O": [[5.281, 7.833, 6.213], [1.267, 1.752, 11.182], [5.407, 5.73, 8.295], [11.321, 2.844, 9.315], [9.335, 4.741, 5.035], [2.526, 4.559, 7.431], [1.237, 7.075, 4.563], [2.036, 1.507, 8.712], [7.451, 1.921, 0.317], [8.859, 2.09, 3.358], [9.876, 1.308, 0.112], [1.383, 10.103, 0.619], [9.042, 1.856, 6.986], [4.594, 8.476, 10.324], [9.94, 9.035, 8.925], [5.874, 11.178, 2.809], [3.877, 2.453, 11.327], [7.566, 10.058, 7.178], [11.337, 0.482, 3.931], [11.464, 0.087, 9.532], [1.515, 2.403, 5.905], [2.72, 9.944, 8.939], [0.208, 11.276, 6.41], [10.278, 10.149, 2.051], [8.257, 4.669, 10.871], [0.339, 8.008, 6.876], [0.06, 4.475, 6.54], [8.507, 7.868, 5.988], [1.335, 7.304, 11.034], [6.175, 4.007, 6.499], [11.49, 4.451, 0.429], [7.083, 9.468, 4.542], [8.254, 0.704, 9.553], [5.309, 10.493, 8.845], [5.133, 2.253, 3.435], [6.014, 5.445, 4.005], [6.669, 0.937, 5.007], [4.823, 5.113, 1.583], [0.346, 9.388, 4.465], [3.581, 9.458, 1.9], [8.179, 8.746, 1.946], [2.584, 9.112, 5.812], [2.991, 5.001, 10.433], [8.485, 4.899, 2.667], [3.886, 10.811, 11.189], [4.352, 1.483, 7.379], [10.218, 6.686, 3.324], [1.923, 3.167, 1.714]], "Si": [[6.496, 4.507, 8.055], [1.176, 8.386, 5.547], [8.471, 5.854, 9.713], [9.197, 9.526, 0.945], [8.152, 9.453, 5.768], [2.908, 10.644, 1.038], [8.379, 0.693, 11.201], [1.6, 4.054, 6.178], [2.578, 2.029, 0.651], [0.796, 4.434, 1.857], [5.06, 6.162, 2.838], [4.1, 9.959, 9.78], [0.723, 1.52, 9.626], [5.342, 0.691, 4.017], [9.918, 5.097, 3.532], [9.478, 7.923, 10.056], [11.077, 10.742, 4.991], [2.225, 5.983, 3.787]]}}, "run_times": ["melt and quench on the learned potential PET-MAD-S 1.6 (with VASP's single points, to correct its pressure), 6 runs (97 to 102 atoms): 6,552 to 9,487 s each on 4 vCPUs (AMD EPYC).", "r²SCAN+rVV10 relaxation in VASP, 6 runs (97 to 102 atoms): 438 to 2,401 s each on 16 vCPUs (AMD EPYC, Intel Xeon).", "r²SCAN response to a field in VASP, 4 runs (97 to 102 atoms): 2,039 to 3,754 s each on 16 vCPUs (AMD EPYC).", "r²SCAN+rVV10 force constants in VASP, 4 runs (97 to 102 atoms): 909 to 1,262 s each on 16 vCPUs (AMD EPYC).", "r²SCAN+rVV10 elastic constants in VASP, 6 runs (97 to 102 atoms): 1,062 to 1,956 s each on 16 vCPUs (AMD EPYC, Intel Xeon).", "HSE06 levels in VASP, 4 runs (97 to 102 atoms): 428 to 556 s each on 16 vCPUs (AMD EPYC).", "r²SCAN optical spectrum in VASP, 4 runs (97 to 102 atoms): 970 to 1,294 s each on 16 vCPUs (AMD EPYC, Intel Xeon)."]}